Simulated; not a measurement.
{"defect": "C in place of Si", "place": "5.2 Å into the amorphous SiO₂ from interface 2, the C face, (000-1), of 4H-SiC under SiO₂", "stack": "SiO₂ on the polar faces of 4H-SiC", "series": ["C on the Si site of amorphous SiO₂ in a stack of SiO₂ on the polar faces of 4H-SiC, by its depth at interface 2, the C face, (000-1), of 4H-SiC under SiO₂"], "model": "The clean cell has 282 atoms and is 11.1 × 11.1 Å in the plane. It repeats 15 Å of 4H-SiC and 11 Å of amorphous SiO₂, with no vacuum. In the plane the 4H-SiC has r²SCAN's lattice constant (a = 3.078 Å). The film is one small, fully bonded network of about 2.2 g/cm³, which stands in for the glass. Interface 1 has 11 Si–O bonds to the film, with one C adatom on three Si. Interface 2 has eight C–Si and three C–O bonds to the film. The cell is one of 48 networks that were annealed by switching bonds under a model of springs, with eight H atoms on chosen sorts of site. The learned potential PET-MAD relaxed the lowest, and r²SCAN chose among eight for a low energy, a clean gap, a small field in the channel and a usual density. The cell was aged until 47 anneals and pushes with PET-MAD proposed nothing that r²SCAN put 0.01 eV lower. r²SCAN then relaxed its atoms and its period. A real interface has many local structures, and this is only one.", "method": "Plane-wave PAW DFT in our DFT code, with waves that fade out about a cutoff of 510 eV and end at 561, the one k-point (¼, ¼, ¼) and 0.01 eV of Gaussian smearing. The meta-GGA r²SCAN and the screened hybrid HSE06 each relaxed all the atoms, at a fixed lattice. The learned potential PET-MAD, which knows no charge, relaxed 48 starts near this site and proposed 13 forms. Rough neutral single points, and then the relaxed states' orbitals, suggested which charges could be stable with the Fermi level between about -1.6 and 4.7 eV on HSE06's scale below. No charge past ±4 was tried, nor past ±2 in a cell that differs from the clean one only by an O atom or an added H. r²SCAN relaxed the likeliest forms, and some that were built by rule, with the charge +4, +3, +2, +1, 0, −1 or −2. In each charge that it held, it also relaxed any new form among the lowest two that another learned potential found from those forms and 32 or more distortions. That search had two rounds, whose starts and forms are counted together, repeats included. The second had more and other distortions, and handed up to twice as many forms to r²SCAN. In the end each charge's Gaussian was moved across the layers from the defect's centre, by its fitted dipole over that charge and by 4 Å at most. The dipole was fitted again there, and that correction is the one used unless it gave a lower energy. The forms were then ranked again. HSE06 relaxed the lowest of them and further starts, with the charge +2, +1, 0, −1 or −2. Each charge's lowest state was then solved again, in every functional, with a free spin and a search for lower electronic states. A charge counts only if it stays at the defect. Its periodic images are removed by this study's own solution of Komsa and Pasquarello's model, with a Gaussian charge and a fitted dipole between layers of calculated permittivity, lined up at the far atoms. As a check, HSE06 relaxed each state again in a cell of twice the area, without that search. A layer's band edges are calculated apart, in the same functional on a k-mesh, and lined up by the potential at its inner atoms. They are the bulk material's, and lack a thin layer's confinement, though a monolayer's are those of the lone sheet. A crystal's have r²SCAN's shift from spin–orbit coupling, which nothing else has, and a glass's lie in the tails of its bands. No energy has vibrations or temperature.", "known_errors": "Against 10 measured levels of dangling bonds at Si and SiC under SiO₂, HSE06 was 0.58 eV off on average (28% of the gap). That failed our check, as it did no better between like cases than predicting no change. On Si its +1/0 levels were on average 0.31 eV too low (28%), and its 0/−1 levels 0.13 eV too high (12%). On SiC those of a C adatom over a second-layer C, which may not be the measured centre, were 2.01 eV too high (62%). On the hollow site, which was tried afterwards, its +1/0 level was 0.43 eV too low (13%), and its 0/−1 level 0.92 eV too high (28%). Against 46 measured levels of main-group defects in bulk crystals, placed in the middle of such stacks' channels, HSE06 gave a value for 43, and was 0.13 eV off on average (7% of the gap). That missed our marks, but beat predicting no change between like cases. Against 24 measured levels of transition metals placed likewise, HSE06 was 0.18 eV off on average (13% of the gap). That passed our check. Against 9 measured levels in insulators, which are less surely assigned, HSE06 gave a value for 7, and was 0.54 eV off on average (8% of the insulator's calculated gap), mostly too low. That missed our marks, but beat predicting no change between like cases. Against 36 measured valence offsets at insulators, HSE06 was 0.73 eV off on average (36% of their size), mostly too low. That missed our marks, but beat predicting no change between like cases. HSE06's isotropic hyperfine couplings were a median of 22% from 9 measured ones. That missed our marks, but beat predicting no change between like cases. This stack's HSE06 barrier for holes from 4H-SiC into amorphous SiO₂, at its (0001) face, is 0.64 eV (23%) under the median of 4 laboratories' measurements, which span 1.1 eV. This stack's HSE06 barrier for electrons from the valence edge of 4H-SiC into amorphous SiO₂, at its (0001) face, is 0.72 eV (12%) under one laboratory's measurement. A 4×4 k-mesh moved r²SCAN's formation energies of seven defects by up to 0.03 eV (about 1%) in a stack on Si that is 12 Å wide, and a Si vacancy's by 0.18 eV (about 5%) in one of 11 Å. The search for forms had one round unless the method says two, and it can miss a lower one, above all in a glass. After one round, a harder search put some charge over 0.1 eV lower in r²SCAN in 18 of 70 random defects, by 0.55 eV on average (19% of those formation energies) and up to 1.3. After two, a third round did so in 8 of 50 others, by 0.47 eV on average (23% of those formation energies) and up to 1.0. A state with fewer than two unpaired electrons had our DFT code's light search for lower electronic states, and its standard one lowered none of 180 such states. In 139 defects, VASP's r²SCAN levels on the same structures differed by 0.02 eV on average (0.8% of the first layer's HSE06 gap).", "notes": ["The defect may have further levels in its own layer's wider gap, since a charge whose orbital lies in the bands of 4H-SiC can't be kept on it here.", "At a level outside the gap of 4H-SiC, one of the two charges would in time give its carrier to those bands. It stays at the defect here, since this thin cell's gap is wider or its own atoms hold it."], "conventions": "Edges, levels and orbitals count from each functional's own valence edge of 4H-SiC, where that layer comes nearest to the defect. A formation energy has the Fermi level there, and exchanges atoms with graphite and Si. A solid element has its r²SCAN structure, a dense k-mesh, and no spin unless it's Cr, Mn, Fe, Co or Ni. Atoms keep their numbers in the clean stack. The near atoms' places count from the defect's centre, with z across the layers. Each is at its periodic image nearest that, so a bond may cross the cell's edge. An IAO charge is an atom's charge in our DFT code's intrinsic atomic orbitals. A distortion includes any shift of whole layers against each other, which so small a cell can exaggerate.", "the_site_in_the_clean_stack_in_HSE06": {"atoms": [{"atom": "Si202", "bonds_angstrom": ["O 1.610", "O 1.615", "O 1.617", "O 1.620"], "bond_angles_degrees": [106.9, 107.9, 108.9, 109.1, 110.0, 113.8], "iao_charge": 1.87}]}, "band_edges_eV": {"HSE06": {"4H-SiC": {"valence": 0.0, "conduction": 3.13}, "amorphous SiO₂": {"valence": -2.16, "conduction": 5.32}}, "HISS": {"4H-SiC": {"valence": 0.0, "conduction": 3.67}, "amorphous SiO₂": {"valence": -2.5, "conduction": 6.04}}, "TASK": {"4H-SiC": {"valence": 0.0, "conduction": 2.96}, "amorphous SiO₂": {"valence": -1.94, "conduction": 6.56}}, "r²SCAN": {"4H-SiC": {"valence": 0.0, "conduction": 2.6}, "amorphous SiO₂": {"valence": -1.74, "conduction": 4.62}}, "G₀W₀ from HSE06, in the bulk crystal, on HSE06's scale, with no like correction to the defect's levels": {"known_error": "G₀W₀'s edges aren't shown to be better than the hybrids'. It has no vertex terms or vibrations, its gap of Si is 1.41 eV, or 26% over the 1.12 measured at room temperature, and a start from r²SCAN made seven crystals' gaps 6 to 15% narrower.", "4H-SiC": {"valence": -0.68, "conduction": 3.01}}}, "lowest held charges as the Fermi level rises through the gap of 4H-SiC": {"HSE06": ["0"], "HISS": ["+1", "0"], "TASK": ["0"], "r²SCAN": ["0"]}, "charge_transition_levels": [{"charges": "+1/0", "eV": {"HSE06": -0.28, "HISS": 0.06, "TASK": -0.77, "r²SCAN": -0.52}, "against 4H-SiC": {"under the valence edge": ["HSE06", "TASK", "r²SCAN"], "in the gap": ["HISS"]}, "in_HSE06": {"both_charges_can_be_the_lowest": true, "mass_weighted_distortion_angstrom_root_u": 8.3, "note": "The two charges differ in their bonds, so the distortion and any relaxation energy include that rebonding, which may have a barrier.", "from the edges of 4H-SiC, eV": {"over_valence": -0.28, "under_conduction": 3.42}, "from the edges of amorphous SiO₂, eV": {"over_valence": 1.88, "under_conduction": 5.6}, "at the fixed atoms of charge +1": {"vertical_level_eV": 1.72, "relaxation_energy_eV": 2.0}, "eV in a cell of twice the area": -0.38}}, {"charges": "0/−1", "eV": {"HSE06": 5.49, "HISS": 6.0, "TASK": 4.72, "r²SCAN": 4.69}, "against 4H-SiC": {"over the conduction edge": ["HSE06", "HISS", "TASK", "r²SCAN"]}, "in_HSE06": {"both_charges_can_be_the_lowest": false, "mass_weighted_distortion_angstrom_root_u": 10.3, "note": "The two charges differ in their bonds, so the distortion and any relaxation energy include that rebonding, which may have a barrier.", "from the edges of 4H-SiC, eV": {"over_valence": 5.49, "under_conduction": -2.36}, "from the edges of amorphous SiO₂, eV": {"over_valence": 7.65, "under_conduction": -0.18}, "at the fixed atoms of charge −1": {"vertical_level_eV": 0.65, "relaxation_energy_eV": 4.84}, "eV in a cell of twice the area": 5.47}}, {"charges": "0/−2", "eV": {"HSE06": 4.26, "HISS": 4.67, "TASK": 3.66, "r²SCAN": 3.57}, "against 4H-SiC": {"over the conduction edge": ["HSE06", "HISS", "TASK", "r²SCAN"]}, "in_HSE06": {"both_charges_can_be_the_lowest": true, "mass_weighted_distortion_angstrom_root_u": 16.2, "note": "The two charges differ in their bonds, so the distortion and any relaxation energy include that rebonding, which may have a barrier.", "from the edges of 4H-SiC, eV": {"over_valence": 4.26, "under_conduction": -1.12}, "from the edges of amorphous SiO₂, eV": {"over_valence": 6.41, "under_conduction": 1.06}, "eV in a cell of twice the area": 4.27}}, {"charges": "−1/−2", "eV": {"HSE06": 3.03, "HISS": 3.34, "TASK": 2.61, "r²SCAN": 2.44}, "against 4H-SiC": {"in the gap": ["HSE06", "HISS", "TASK", "r²SCAN"]}, "in_HSE06": {"both_charges_can_be_the_lowest": false, "mass_weighted_distortion_angstrom_root_u": 12.1, "note": "The two charges differ in their bonds, so the distortion and any relaxation energy include that rebonding, which may have a barrier.", "from the edges of 4H-SiC, eV": {"over_valence": 3.03, "under_conduction": 0.11}, "from the edges of amorphous SiO₂, eV": {"over_valence": 5.18, "under_conduction": 2.29}, "eV in a cell of twice the area": 3.07}}], "U = E(q+1) + E(q−1) − 2E(q), in eV, by q": {"0": {"HSE06": 5.77, "HISS": 5.94, "TASK": 5.49, "r²SCAN": 5.21}, "−1": {"HSE06": -2.47, "HISS": -2.66, "TASK": -2.11, "r²SCAN": -2.25}}, "charge_states": [{"charge": "+1", "formation_energy_eV": {"HSE06": 7.82, "HISS": 8.03, "r²SCAN": 8.32}, "in_HSE06": {"net_spin_moment_mu_B": 1, "atoms": [{"atom": "C283", "bonds_angstrom": {"O268": 1.273, "O221": 1.273, "O243": 1.28}, "bond_angles_degrees": [118.7, 119.6, 121.7], "iao_charge": 0.84}, {"atom": "O265", "bonds_angstrom": {"Si192": 1.658}, "iao_charge": -0.52, "iao_charge_in_the_clean_stack": -0.92}], "new_bonds_angstrom": {"O221–C283": 1.27, "O243–C283": 1.28, "O268–C283": 1.27}, "largest_move_of_a_host_atom_angstrom": {"within 5 Å": 0.56, "beyond": 0.37}, "hirshfeld_spins": {"O265": 0.87}, "hyperfine_couplings_MHz": [{"atom": "O265", "isotope": "O-17", "isotropic": -37.6, "principal_values": [-311.8, 98.8, 100.3]}, {"atom": "Si192", "isotope": "Si-29", "isotropic": 40.2, "principal_values": [38.3, 40.8, 41.4]}, {"atom": "O227", "isotope": "O-17", "isotropic": -8.3, "principal_values": [-24.5, -0.2, 0.0]}, {"atom": "O282", "isotope": "O-17", "isotropic": -5.9, "principal_values": [-11.0, -3.4, -3.3]}], "localised_orbitals": [{"eV": 0.62, "spin": "down", "filling": 0.0, "share_on_the_near_atoms": 0.84, "largest_shares": {"O265": 0.83}}, {"eV": 3.76, "spin": "up", "filling": 0.0, "share_on_the_near_atoms": 0.77, "largest_shares": {"C283": 0.38, "O268": 0.11, "O221": 0.1, "O243": 0.1}}, {"eV": 3.77, "spin": "down", "filling": 0.0, "share_on_the_near_atoms": 0.8, "largest_shares": {"C283": 0.39, "O268": 0.11, "O221": 0.11, "O243": 0.1}}], "included_correction_for_periodic_images_eV": 0.19, "near_atoms_angstrom": {"C283": [0.46, -0.65, -0.31], "O268": [-0.7, -1.14, -0.51], "O243": [0.99, -0.77, 0.85], "O221": [1.05, -0.04, -1.26], "O265": [-1.35, 1.36, 0.63], "Si207": [-1.66, -1.6, -1.84], "Si208": [1.25, -2.07, 1.92], "Si217": [2.54, 0.58, -1.85], "O229": [-1.32, -0.64, -3.06], "O239": [3.38, 0.97, -0.53], "Si192": [-2.13, 2.82, 0.57], "O261": [-0.13, -2.76, 2.43], "O245": [-3.2, -1.35, -1.49], "O231": [2.07, -3.05, 0.96], "O247": [-1.2, -3.12, -2.04], "O227": [-2.49, 3.01, -0.98], "O223": [-1.12, 4.02, 0.96]}}, "change of HSE06's formation energy in a cell of twice the area, eV": 0.06}, {"charge": "0", "formation_energy_eV": {"HSE06": 7.54, "HISS": 8.09, "r²SCAN": 7.8}, "in_HSE06": {"net_spin_moment_mu_B": 0, "atoms": [{"atom": "C283", "bonds_angstrom": {"O268": 1.371, "O221": 1.398, "O265": 1.398, "O243": 1.399}, "bond_angles_degrees": [107.6, 108.7, 109.2, 110.0, 110.0, 111.2], "iao_charge": 0.83}], "new_bonds_angstrom": {"O221–C283": 1.4, "O243–C283": 1.4, "O265–C283": 1.4, "O268–C283": 1.37}, "largest_move_of_a_host_atom_angstrom": {"within 5 Å": 0.34, "beyond": 0.14}, "included_correction_for_periodic_images_eV": 0.0, "near_atoms_angstrom": {"C283": [0.0, 0.0, 0.0], "O268": [-0.94, -0.91, -0.41], "O221": [0.87, 0.29, -1.06], "O265": [-0.65, 1.15, 0.46], "O243": [0.72, -0.54, 1.07], "Si207": [-1.68, -1.56, -1.7], "Si208": [1.11, -1.91, 1.88], "Si217": [2.33, 0.62, -1.72], "Si192": [-1.72, 2.4, 0.47], "O229": [-1.34, -0.72, -3.03], "O239": [3.36, 0.99, -0.49], "O261": [-0.19, -2.73, 2.44], "O231": [1.95, -2.95, 0.97], "O227": [-2.24, 2.8, -1.0], "O247": [-1.19, -3.11, -1.81], "O245": [-3.29, -1.42, -1.56], "O223": [-0.87, 3.7, 1.0]}}, "change of HSE06's formation energy in a cell of twice the area, eV": -0.04, "higher_forms_without_the_electronic_search": {"r²SCAN": [{"eV_higher": 0.64, "net_spin_moment_mu_B": 0, "new_bonds_angstrom": {"O221–C283": 1.29, "O243–C283": 1.29, "O268–C283": 1.28}}, {"eV_higher": 2.3, "net_spin_moment_mu_B": 0, "new_bonds_angstrom": {"Si208–O268": 1.67, "O221–C283": 1.3, "O243–C283": 1.28, "O265–C283": 1.29}, "broken_bonds_angstrom": {"Si208–O273": 2.94}}]}}, {"charge": "−1", "formation_energy_eV": {"HSE06": 13.03, "HISS": 14.09, "r²SCAN": 12.49}, "in_HSE06": {"net_spin_moment_mu_B": 1, "atoms": [{"atom": "C283", "bonds_angstrom": {"O243": 1.349, "O265": 1.379, "O221": 1.393}, "bond_angles_degrees": [113.4, 114.0, 114.6], "iao_charge": 0.53}, {"atom": "Si208", "bonds_angstrom": {"O231": 1.634, "O261": 1.64, "O243": 1.654, "O268": 1.667}, "bond_angles_degrees": [97.6, 104.3, 109.8, 110.1, 117.8, 118.0], "iao_charge": 1.83, "iao_charge_in_the_clean_stack": 1.84}, {"atom": "O273", "bonds_angstrom": {"Si209": 1.536}, "iao_charge": -1.02, "iao_charge_in_the_clean_stack": -0.91}], "new_bonds_angstrom": {"Si208–O268": 1.67, "O221–C283": 1.39, "O243–C283": 1.35, "O265–C283": 1.38}, "broken_bonds_angstrom": {"Si208–O273": 3.09}, "largest_move_of_a_host_atom_angstrom": {"within 5 Å": 1.38, "beyond": 0.33}, "hirshfeld_spins": {"C283": 0.59, "O265": 0.11, "O221": 0.11, "O243": 0.1}, "hyperfine_couplings_MHz": [{"atom": "C283", "isotope": "C-13", "isotropic": 531.9, "principal_values": [459.3, 459.9, 676.5]}, {"atom": "O243", "isotope": "O-17", "isotropic": -116.5, "principal_values": [-137.8, -106.2, -105.6]}, {"atom": "Si208", "isotope": "Si-29", "isotropic": -108.3, "principal_values": [-117.5, -103.8, -103.6]}, {"atom": "O265", "isotope": "O-17", "isotropic": -18.8, "principal_values": [-52.4, -2.3, -1.8]}], "localised_orbitals": [{"eV": 1.65, "spin": "up", "filling": 1.0, "share_on_the_near_atoms": 0.98, "largest_shares": {"C283": 0.51, "O265": 0.14, "O221": 0.14, "O243": 0.11}}], "included_correction_for_periodic_images_eV": 0.13, "near_atoms_angstrom": {"C283": [0.45, 0.6, 0.32], "O243": [0.64, -0.44, 1.15], "O265": [-0.84, 1.09, 0.33], "O221": [0.97, 0.43, -0.96], "O268": [-0.8, -1.88, -0.29], "Si208": [0.25, -2.04, 1.0], "Si207": [-1.62, -1.88, -1.7], "Si217": [2.42, 0.67, -1.71], "Si192": [-1.78, 2.44, 0.48], "O229": [-1.28, -0.85, -2.93], "O231": [1.61, -2.92, 0.77], "O261": [-0.5, -2.77, 2.26], "O239": [3.49, 1.0, -0.52], "O227": [-2.36, 2.79, -0.98], "O245": [-3.22, -1.56, -1.53], "O223": [-0.88, 3.71, 0.95], "O247": [-1.25, -3.38, -2.24], "O273": [2.17, -1.9, 3.42], "Si209": [3.34, -1.08, 3.99]}}, "change of HSE06's formation energy in a cell of twice the area, eV": -0.06}, {"charge": "−2", "formation_energy_eV": {"HSE06": 16.06, "HISS": 17.44, "r²SCAN": 14.94}, "in_HSE06": {"net_spin_moment_mu_B": 0, "atoms": [{"atom": "C283", "bonds_angstrom": {"O243": 1.296, "O221": 1.374}, "bond_angles_degrees": [110.7], "iao_charge": 0.2}, {"atom": "C1", "bonds_angstrom": {"Si24": 1.784, "Si30": 1.787, "Si16": 1.794}, "bond_angles_degrees": [109.5, 112.3, 113.6], "iao_charge": -1.21, "iao_charge_in_the_clean_stack": -1.12}, {"atom": "Si198", "bonds_angstrom": {"O251": 1.591, "O282": 1.636, "O246": 1.639, "O265": 1.644}, "bond_angles_degrees": [99.9, 101.3, 106.0, 107.2, 115.3, 127.4], "iao_charge": 1.82, "iao_charge_in_the_clean_stack": 1.66}, {"atom": "Si208", "bonds_angstrom": {"O231": 1.628, "O261": 1.637, "O268": 1.672, "O243": 1.678}, "bond_angles_degrees": [96.2, 104.8, 107.4, 110.7, 117.1, 120.8], "iao_charge": 1.81, "iao_charge_in_the_clean_stack": 1.84}, {"atom": "O273", "bonds_angstrom": {"Si209": 1.537}, "iao_charge": -1.03, "iao_charge_in_the_clean_stack": -0.91}], "new_bonds_angstrom": {"Si198–O265": 1.64, "Si208–O268": 1.67, "O221–C283": 1.37, "O243–C283": 1.3}, "broken_bonds_angstrom": {"C1–Si198": 3.11, "Si208–O273": 3.04}, "largest_move_of_a_host_atom_angstrom": {"within 5 Å": 1.39, "beyond": 0.48}, "localised_orbitals": [{"eV": 1.47, "spin": "both", "filling": 1.0, "share_on_the_near_atoms": 0.98, "largest_shares": {"C283": 0.64, "O221": 0.15, "O243": 0.1}}], "included_correction_for_periodic_images_eV": 0.49, "near_atoms_angstrom": {"C283": [1.23, 0.39, 0.35], "O243": [0.69, -0.5, 1.13], "O221": [1.42, -0.13, -0.91], "O268": [-0.77, -1.9, -0.33], "Si208": [0.29, -2.12, 0.94], "O265": [-0.98, 1.88, 1.43], "Si207": [-1.54, -1.86, -1.76], "Si217": [2.63, 0.57, -1.81], "O229": [-1.21, -0.78, -2.96], "O231": [1.72, -2.87, 0.72], "O227": [-2.2, 2.72, -0.83], "Si198": [-0.59, 1.89, 3.03], "Si192": [-1.99, 2.93, 0.76], "O261": [-0.45, -2.85, 2.2], "O282": [-1.38, 0.54, 3.52], "O245": [-3.14, -1.54, -1.57], "O251": [0.95, 1.64, 3.36], "O239": [3.69, 1.06, -0.7], "O247": [-1.23, -3.34, -2.39], "O273": [2.11, -1.78, 3.36], "O223": [-1.27, 4.38, 0.87], "O246": [-0.93, 3.44, 3.44], "Si209": [3.31, -1.04, 3.98], "C1": [-0.55, 2.31, 6.11], "Si30": [-0.96, 0.63, 6.55], "Si16": [1.1, 2.8, 6.61], "Si24": [-1.74, 3.48, 6.75]}}, "change of HSE06's formation energy in a cell of twice the area, eV": -0.02, "higher_forms_without_the_electronic_search": {"r²SCAN": [{"eV_higher": 1.08, "net_spin_moment_mu_B": 0, "new_bonds_angstrom": {"Si208–O268": 1.64, "O243–C283": 1.33, "O265–C283": 1.38}, "broken_bonds_angstrom": {"Si208–O273": 3.07}}]}}], "to_add_to_HSE06's_formation_energies_eV": {"with C from 4H-SiC that is in equilibrium with the element Si": 0.55, "with Si from amorphous SiO₂ that is in equilibrium with the element O": -8.58}, "charges_tried_and_not_held": {"HSE06": {"+2": "a hole lay in the stack's own filled states, wholly or in part"}, "r²SCAN": {"+4": "a hole lay in the stack's own filled states, wholly or in part", "+3": "a hole lay in the stack's own filled states, wholly or in part", "+2": "a hole lay in the stack's own filled states, wholly or in part"}}, "agreement_of_the_functionals": {"formation_energies_of_one_sign": "4 of 4"}, "run_times": ["r²SCAN relaxation in our DFT code (282 atoms): 48 s on 16 vCPUs (AMD EPYC).", "search of the defect's forms with the learned potential PET-MAD, 2 runs (282 atoms): 225 to 499 s each on 16 vCPUs (AMD EPYC, Intel Xeon).", "r²SCAN single point with a search for lower states in our DFT code (282 atoms): 100 s on 16 vCPUs (AMD EPYC).", "r²SCAN rough single points on the proposed forms in our DFT code, 4 runs (282 atoms): 64 to 108 s each on 16 vCPUs (AMD EPYC, AMD EPYC 9755, Intel Xeon).", "r²SCAN relaxation in our DFT code, 28 runs (282 atoms): 10 to 30 s each on one H100.", "relaxations with a learned potential, and not DFT, 6 runs (282 atoms): 9 to 19 s each on one shared H100.", "r²SCAN single point with a search for lower states in our DFT code, 4 runs (282 atoms): 11 to 19 s each on one H100.", "HSE06 relaxation in our DFT code (282 atoms): 221 s on 16 vCPUs (AMD EPYC).", "HSE06 single point with a search for lower states in our DFT code (282 atoms): 29 s on one H200.", "HSE06 relaxation in our DFT code, 9 runs (282 to 564 atoms): 15 to 84 s each on one H100.", "HSE06 single point with a search for lower states in our DFT code, 6 runs (282 atoms): 30 to 88 s each on one H100.", "HISS single point with a search for lower states in our DFT code, 4 runs (282 atoms): 46 to 76 s each on one H100.", "HISS single point with a search for lower states in our DFT code (282 atoms): 53 s on one H200.", "TASK single point with a search for lower states in our DFT code, 4 runs (282 atoms): 11 to 33 s each on one H100.", "TASK single point with a search for lower states in our DFT code (282 atoms): 84 s on 16 vCPUs (AMD EPYC).", "HSE06 relaxation in our DFT code (564 atoms): 32 s on one H200."]}